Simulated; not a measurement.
{"formula": "ZrTi2PdO", "space_group": "I4/mcm", "property": "magnetic ground state among collinear orders", "method": {"name": "r²SCAN", "program": "dft", "known_error": "On metals with no moment on V to Ni or in an f shell in our tests, it told rightly whether a magnet has a net moment or is an antiferromagnet in 4 of 7, gave moments to 7 of 18 that have no magnetic order, and made weak magnets' moments several times too large. Its competing phases and elements may have used any of our builds. Put on one zero, their energies agreed within 0.13 meV per atom in nine of ten, but about one magnetic run in fifty ended in another state."}, "notes": ["The moments are spins alone, and a site's is that within a sphere whose radius is about 0.4 of its atom's shortest bond."], "caution": "Some of these results are doubtful; see the notes after them.", "structure": {"cell": {"a": 5.645, "c": 9.234}, "sites": [["Zr", "4a", 0, 0, 0.25], ["Ti", "8h", 0.1852, 0.6852, 0], ["Pd", "4b", 0, 0.5, 0.25], ["O", "4c", 0, 0, 0]], "relaxed_in": "r²SCAN", "starting_structure": "a calculated one, made by putting other elements into a structure from the Materials Project or the Crystallography Open Database and relaxing it with the learned potential PET-OMat"}, "values": {"magnetic_order": "antiferromagnetic", "kind_of_order_is_decided_in_this_method": true, "net_moment_μB_per_formula_unit": 0.0, "site_moments_μB": {"Ti": [0.29, -0.29], "Pd": [0.08, -0.08]}, "list_of_orders": [{"order": "the ground state's order (spins opposed in all of the Ti–Ti pairs at 2.91 Å, none at 2.93 Å and all at 4.75 Å)", "energy_meV_per_magnetic_atom": -14.1}, {"order": "spins opposed in all of the Ti–Ti pairs at 2.91 Å, none at 2.93 Å and none at 4.75 Å", "energy_meV_per_magnetic_atom": -12.4}, {"order": "spins opposed in none of the Ti–Ti pairs at 2.91 Å, none at 2.93 Å and all at 4.75 Å (0.2 μB on Ti)", "energy_meV_per_magnetic_atom": -0.5}, {"order": "parallel spins (no moment on Ti)", "energy_meV_per_magnetic_atom": 0}]}, "ground_state": {"method": "r²SCAN", "program": "dft", "energy_above_hull_meV_per_atom": 15}, "notes_on_the_results": {"notes": ["By their coarse meshes of k-points, the list's energies can be several meV off.", "Spins are opposed in all of the Ti–Ti pairs at 2.92 Å and in none at 2.96 Å. The pairs that O bridges at over 140° are Ti–O–Ti at 4.12 Å (180°), all parallel. DFT often gives a metal weak moments that the real one lacks, so this one's may not be real.", "This is the lowest state found from nine collinear starts. The list's distances and energies, per Ti, are from rougher runs with fewer k-points, on the structure relaxed from parallel spins. With the two compared states relaxed and with the full k-points, this state lies 16.2 meV per Ti below parallel spins."]}}